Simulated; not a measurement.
{"reaction": "[SnF₃(OH)₂(H₂O)]⁻ + 2 H⁺ + 2 e⁻ ⇌ [SnF₃]⁻ + 3 H₂O", "what": "Reduction of Sn(IV) with 3 × fluoride, at a net charge of −1, to Sn(II), with a proton for each electron", "ligand": {"name": "fluoride", "as_a_neutral_molecule": "HF", "SMILES_without_its_movable_protons,_and_with_its_donors_numbered": "[F-:1]"}, "about": "An equilibrium in water at 25 °C and infinite dilution, of the sort that decides what wet etches, cleans and polishes dissolve and keep in solution. A complex here has one central atom, and is given in its lowest form found, with whatever number of bound waters that has. Ions and ligands are crossed to fill series, so many of these species would really precipitate, polymerise or react further, or form too slowly to be seen, and none of that is considered.", "series": ["Reduction of M(IV) with 3 × fluoride, at a net charge of −1, to M(II), with a proton for each electron", "Reduction of Sn(IV) with 3 × L, at a net charge of −1, to Sn(II), with a proton for each electron", "Reduction of Sn(IV) with n × fluoride, at a net charge of −1, to Sn(II), with a proton for each electron", "Reduction of Sn(IV) with 3 × fluoride, at a net charge of q, to Sn(II), with a proton for each electron"], "method": {"solvent": "There are two models of the water, both inside a continuum. The fuller one gives each solute 12 explicit outer waters, beyond any that are bound to its centre. The other has no outer waters. The continuum has no hydrogen bonds, and hydrates small or highly charged ions too weakly, so without outer waters a reaction that neutralises charge is often too favourable by many powers of ten.", "structures": "The learned potential OrbMol-v2, with a cheap continuum and corrections from DFT, searched the number of bound waters, the donors, the protons' places, the shape and the conformation. The lowest forms were then relaxed in B3LYP-D4 by PySCF, in C-PCM water with SMD's radii, with def2-SVP on H to F, def2-TZVP on heavier atoms (less the main groups' f functions), and diffuse functions on N, chalcogens and halogens. They were ranked by their free energy in ωB97M-V, the main method, less 8 kJ/mol for each bound water, which is our estimate of its gain from outer waters. The lowest was given outer waters, as were any close second and any likely form with one or two more bound waters, which may last only among outer ones. The lowest of those was then taken, by that method and the potential's vibrations, or by DFT's own where those were in doubt. It's used in every method. The model with no outer waters uses the form from which that cluster was begun, which needn't be its own lowest. Except under its clusters, a species is described below as it is with no outer waters.", "outer_waters": "The learned potential searched about 250 arrangements of the outer waters on that form, and B3LYP-D4 relaxed the whole of the likeliest cluster in which the solute keeps its protons and ligands. Its vibrations are from one-sided differences of DFT's forces, less the potential's estimate of their anharmonic error. A solute X has the chemical potential of X(H₂O)₁₂, less that of (H₂O)₁₂ at a twelfth of the liquid's concentration. One minimum so stands for the liquid's many arrangements. Bound waters may come off as it relaxes, which leaves more than 12 outer ones, and those further ones are subtracted at water's own chemical potential. The solute's conformation isn't searched again among the waters, so it may keep an inner hydrogen bond that they would really open. A free ligand, or an ion with only water's ligands, usually has the mean of two or three independent searches. Any CCSD(T) value with outer waters is ωB97M-V's, plus what CCSD(T) changes in the reaction without them, in which each proton is for this counted as H₃O⁺ less H₂O. There is none if a species has another form among the waters.", "free_energies": "All methods share the terms for nuclear motion: a rigid rotor with B3LYP-D4's unscaled harmonic vibrations, from differences of its forces, with Grimme's free-rotor entropy for modes under about 100 cm⁻¹. Small imaginary wavenumbers, which waters' nearly free turns often give, count as real. The terms include the spin's multiplicity and the symmetry number, which for a complex and its clusters is that of its donors on the nearest ideal polyhedron, halved if it's chiral and its ligand isn't. A linear complex has the whole molecule's, if that is larger. Other forms, conformers and orbital degeneracy aren't counted. Solutes are at 1 mol/L, and water is the pure liquid.", "energies": "Final energies are single points by PySCF, in the def2-TZVPD basis with density fitting, in SMD's continuum of water at 25 °C, with SMD18's radii for Br and I and at least 2 Å for each metal. Elements past Kr have def2's scalar-relativistic core potentials, and there is no other relativity, no spin–orbit coupling and no counterpoise correction. The second continuum is C-PCM, with 1.2 times the van der Waals radii (1.32 Å for H, and at least 2.4 Å for metals) and no surface tensions. The values in a vacuum are on the same structures. There most ions with two or more negative charges don't bind their last electrons, which only the basis holds in. CCSD(T) is a composite estimate of its basis limit in a vacuum, with ωB97M-V's solvation energy added: Hartree–Fock in quadruple zeta, MP2's correlation extrapolated from triple and quadruple zeta (both by PySCF), and Psi4's DLPNO-CCSD(T) less its local MP2 in triple zeta, with its normal cut-offs, but for a tight one on pairs and looser ones on triples. The bases are jun-cc-pV(n+d)Z for H, B to F and Al to Cl, cc-pwCVnZ for the d block, and aug-cc-pwCVnZ less its highest diffuse shell for the heavier p block, with core potentials from Cu on. The d block's outer cores and the heavier p block's d shells are correlated, and other cores are frozen. On 14 small reactions of ours, the local approximation was 0.014 eV (0.6% of their mean size) from canonical CCSD(T) on average, and at most 0.04 eV (3%), and bound every complex a little too weakly.", "water": "With outer waters, a water molecule's chemical potential is the step from (H₂O)₁₂ to (H₂O)₁₃, by the means of about 16 searches of each. Without them, it's that of one molecule in the continuum, at 55.34 mol/L.", "electrons": "The electron is at the standard hydrogen electrode, with H₂ gas at 1 bar calculated in the same method.", "properties": "Charges, spins and Wiberg's bond orders are of ωB97M-V's orbitals in SMD, in intrinsic atomic orbitals that are built on the free atoms' Hartree–Fock orbitals. The frontier levels are that calculation's too, where the lowest empty one is often a diffuse state, and the dipole is about the centre of mass.", "tests": "Of 464 species that were searched again with twice the starts, 13 came out over 14 kJ/mol lower with outer waters, which is 2.5 powers of ten in a constant, and 13 as much higher. The largest fall was 25 kJ/mol. Of 925 searches of outer waters on ions that had several, 1 ended over 25 kJ/mol above their middle one, or the lower of two. Such a stray is left out, but wouldn't be noticed in a complex with a ligand, which nearly always has only one. In 189 reactions with no outer waters, ωB97M-V/def2-QZVPPD was 2.9 kJ/mol from the main method on average (4.2% of their free energies' mean size). In 189 reactions with no outer waters, ωB97M-V by Psi4 was 0.9 kJ/mol from the main method on average (1.3% of their free energies' mean size).", "runs": "The runs below include those on rival forms, whose warnings needn't apply to the forms that are used."}, "results": [{"model": "with 12 outer waters", "equation": "[SnF₃(OH)₂(H₂O)]⁻ + 2 H⁺ + 2 e⁻ ⇌ [SnF₃]⁻ + 3 H₂O", "known_error": "Against 76 potentials that were measured, or follow from measured constants, ωB97M-V's values with 12 outer waters were 0.20 V off on average (34% of their mean size), with a mean error of +0.12. The other methods' average misses were: PBE0-D3(BJ) 0.19, r²SCAN-D4 0.31, CCSD(T) 0.08 (on 12). Between like-charged cases that differ only in the ion or the ligand, the 104 changes were off by 35% of their measured mean size, and 96% of the 83 of 0.2 V or more had the right sign. Within one oxidation state, the 46 changes were off by 14% of their measured mean size, and 100% of the 35 of 0.2 V or more had the right sign. The check of ωB97M-V, whose marks were 0.3 V, 50% and 85%, was passed. For the 6 with this case's charges, the mean error was +0.17, with a standard deviation of 0.39. For the 4 with this ion, the mean error was −0.08. Too few have this ligand to give an error for those.", "scatter": "Independent searches of one solute's outer waters scatter by about 6 kJ/mol, which here is a standard deviation of about 0.04 in the value.", "standard potential against the hydrogen electrode, in V": {"ωB97M-V": 0.15, "PBE0-D3(BJ)": 0.28, "r²SCAN-D4": 0.09, "CCSD(T)": 0.09}, "agreement": "The 4 methods agree in sign, and span 0.19, or 127% of ωB97M-V's value. They share the structures and the model of the water, whose errors aren't in that spread."}, {"model": "with no outer waters", "equation": "[SnF₃(OH)₂(H₂O)]⁻ + 2 H⁺ + 2 e⁻ ⇌ [SnF₃]⁻ + 3 H₂O", "known_error": "Against 76 potentials that were measured, or follow from measured constants, ωB97M-V's values with no outer waters were 0.47 V off on average (83% of their mean size), with a mean error of +0.43. The other methods' average misses were: PBE0-D3(BJ) 0.36, r²SCAN-D4 0.27, LC-ωPBE-D3(BJ) 0.44, CCSD(T) 0.29 (on 12). Between like-charged cases that differ only in the ion or the ligand, the 104 changes were off by 29% of their measured mean size, and 99% of the 83 of 0.2 V or more had the right sign. Within one oxidation state, the 46 changes were off by 18% of their measured mean size, and 100% of the 35 of 0.2 V or more had the right sign. The check of ωB97M-V, whose marks were 0.3 V, 50% and 85%, was missed. For the 6 with this case's charges, the mean error was +0.29, with a standard deviation of 0.45. For the 4 with this ion, the mean error was +0.70. Too few have this ligand to give an error for those.", "standard potential against the hydrogen electrode, in V": {"ωB97M-V": 0.34, "PBE0-D3(BJ)": 0.41, "r²SCAN-D4": 0.22, "LC-ωPBE-D3(BJ)": 0.28, "CCSD(T)": 0.29}, "agreement": "The 5 methods agree in sign, and span 0.19, or 56% of ωB97M-V's value. They share the structures and the model of the water, whose errors aren't in that spread.", "in_another_continuum": {"ωB97M-V in C-PCM": 0.34}}], "change_per_unit_of_pH_V": -0.059, "free_energy's_parts_kJ_per_mol, with H₂ as the reductant": {"ωB97M-V energy in a vacuum": -10.2, "ωB97M-V SMD solvation": -22.6, "B3LYP-D4 nuclear motion, with spin and symmetry": -32.5, "total with no outer waters": -65.3, "ωB97M-V change to the model with outer waters": 37.0, "total with 12 outer waters": -28.3}, "species": [{"species": "[SnF₃(OH)₂(H₂O)]⁻", "spin": "singlet", "coordination_number": 6, "shape": "octahedral", "opposite_each_other": ["F and F", "F and H₂O", "OH and OH"], "bonds_to_the_centre": [{"donor": "F", "B3LYP-D4_lengths_Å": [2.013, 2.013, 2.028], "ωB97M-V_bond_orders": [0.45, 0.46, 0.44]}, {"donor": "OH", "B3LYP-D4_lengths_Å": [2.016, 2.016], "ωB97M-V_bond_orders": [0.61, 0.61]}, {"donor": "H₂O", "B3LYP-D4_lengths_Å": [2.29], "ωB97M-V_bond_orders": [0.26]}], "ωB97M-V_charges_e": {"Sn": 2.06, "F, on average": -0.7, "OH, on average": -0.57, "H₂O": 0.17}, "most_positive_proton": {"on": "O", "ωB97M-V_charge_e": 0.441, "B3LYP-D4_bond_length_Å": 0.973}, "ωB97M-V_levels_eV": {"highest filled": -10.979, "lowest empty": 0.341}, "ωB97M-V_dipole_D": 10.12, "ωB97M-V_SMD_solvation_energy_kJ_per_mol": -327.3, "CCSD_T1_diagnostic": 0.0146, "B3LYP-D4_zero_point_energy_kJ_per_mol": 145.6, "symmetry_number": 2, "searched": {"relaxations by the learned potential": 352, "constitutions ranked by DFT": 8, "forms that DFT began to relax": 9}, "other_forms": [{"form": "[SnF₃(OH)₂]⁻", "spin": "singlet", "shape": "trigonal bipyramidal", "donors": {"F": 3, "OH": 2}, "free_energy_above_it_with_no_outer_waters_kJ_per_mol": {"ωB97M-V": 14.0, "PBE0-D3(BJ)": 8.1, "r²SCAN-D4": 16.6, "LC-ωPBE-D3(BJ)": 9.2}}], "B3LYP-D4_harmonic_wavenumbers_cm⁻¹": "105 112 120 127 158 182 192 193 196 203 211 226 280 439 474 489 500 542 575 640 847 867 1568 3725 3787 3788 3802", "B3LYP-D4_atoms_Å": "Sn 0.000 0.000 0.000; F -1.615 1.198 -0.258; F 0.007 -0.559 -1.934; F 1.600 -1.136 0.446; O -1.166 -1.516 0.637; O 1.257 1.557 -0.245; O 0.020 0.624 2.203; H 0.185 1.573 2.348; H -2.100 -1.289 0.505; H 0.762 2.335 -0.545; H -0.792 0.413 2.696", "its_clusters_with_outer_waters": [{"hydrogen_bonds_given_to_the_outer_waters": 4, "hydrogen_bonds_taken_from_them": 8, "ωB97M-V_charge_on_them_e": -0.19, "B3LYP-D4_bonds_to_the_centre_Å": {"F": [2.023, 2.025, 2.061], "OH": [2.015, 2.032], "H₂O": [2.16]}, "ωB97M-V_chemical_potential_less_that_with_no_outer_waters_kJ_per_mol": -16.9}], "the_first_cluster's_B3LYP-D4_atoms_Å": "Sn 0.000 0.000 0.000; F -0.377 1.501 -1.362; F 0.718 -1.125 -1.523; F 0.228 -1.487 1.352; O -1.908 -0.647 -0.267; O 1.873 0.666 0.328; O -0.681 1.315 1.573; H -0.267 2.244 1.549; H -2.219 -0.402 -1.165; H 1.977 1.142 1.184; H -1.676 1.385 1.613; O 2.540 1.977 2.718; H 2.139 1.574 3.503; H 3.470 1.631 2.689; O 4.101 -0.855 0.523; H 3.255 -0.346 0.410; H 4.623 -0.627 -0.281; O 2.479 -3.083 1.151; H 1.655 -2.561 1.232; H 3.147 -2.415 0.890; O -3.320 0.963 1.420; H -3.820 1.626 0.919; H -3.005 0.309 0.745; O 0.596 3.589 1.527; H 0.835 3.719 0.576; H 1.402 3.213 1.942; O 1.802 0.249 -3.603; H 1.365 -0.283 -2.900; H 1.073 0.683 -4.072; O -2.386 0.459 -2.871; H -1.676 1.026 -2.503; H -3.168 1.031 -2.910; O 3.160 1.839 -1.759; H 2.724 1.441 -0.962; H 2.696 1.392 -2.505; O 5.000 0.831 2.488; H 4.764 0.190 1.769; H 5.674 1.409 2.099; O 1.086 3.763 -1.197; H 1.943 3.338 -1.411; H 0.454 3.025 -1.338; O -2.465 -3.286 0.143; H -3.411 -3.375 -0.044; H -2.268 -2.328 -0.011; O 5.357 0.173 -1.750; H 4.639 0.854 -1.793; H 6.159 0.666 -1.521"}, {"species": "[SnF₃]⁻", "spin": "singlet", "coordination_number": 3, "shape": "trigonal pyramidal", "bonds_to_the_centre": [{"donor": "F", "B3LYP-D4_lengths_Å": [2.079, 2.079, 2.079], "ωB97M-V_bond_orders": [0.47, 0.47, 0.47]}], "ωB97M-V_charges_e": {"Sn": 1.19, "F, on average": -0.73}, "ωB97M-V_levels_eV": {"highest filled": -9.272, "lowest empty": 1.21}, "ωB97M-V_dipole_D": 7.17, "ωB97M-V_SMD_solvation_energy_kJ_per_mol": -257.5, "CCSD_T1_diagnostic": 0.0174, "B3LYP-D4_zero_point_energy_kJ_per_mol": 10.3, "B3LYP-D4_symmetric_stretch_of_the_bonds_to_the_centre_cm⁻¹": 434, "symmetry_number": 3, "searched": {"relaxations by the learned potential": 352, "constitutions ranked by DFT": 7, "forms that DFT began to relax": 10}, "B3LYP-D4_harmonic_wavenumbers_cm⁻¹": "149 153 185 397 397 434", "B3LYP-D4_atoms_Å": "Sn 0.000 0.000 0.000; F -0.036 2.031 -0.441; F -0.892 -0.402 -1.834; F 1.873 -0.147 -0.892", "forms_compared_with_outer_waters": {"about": "Each is from its own search, and as DFT left it. Their free energies are by ωB97M-V and the learned potential's vibrations, and are unsure by about 10 kJ/mol. ", "forms": [{"form": "[SnF₃]⁻", "spin": "singlet", "shape": "trigonal pyramidal", "donors": {"F": 3}, "free_energy_kJ_per_mol": 0}, {"form": "[SnF₃(H₂O)]⁻", "spin": "singlet", "shape": "seesaw", "donors": {"F": 3, "H₂O": 1}, "free_energy_kJ_per_mol": 16}]}, "its_clusters_with_outer_waters": [{"hydrogen_bonds_given_to_the_outer_waters": 0, "hydrogen_bonds_taken_from_them": 6, "ωB97M-V_charge_on_them_e": -0.34, "B3LYP-D4_bonds_to_the_centre_Å": {"F": [2.103, 2.104, 2.107]}, "ωB97M-V_chemical_potential_less_that_with_no_outer_waters_kJ_per_mol": -7.0}], "the_first_cluster's_B3LYP-D4_atoms_Å": "Sn 0.000 0.000 0.000; F -0.385 1.904 -0.810; F -1.817 -0.640 -0.854; F 0.968 -0.494 -1.801; O 3.642 -0.064 -5.231; H 2.734 0.044 -5.615; H 3.766 -1.022 -5.147; O 1.058 2.756 -4.418; H 0.157 2.623 -4.030; H 1.665 2.237 -3.832; O -2.632 4.886 -3.139; H -2.244 5.483 -3.796; H -2.351 5.252 -2.262; O -0.161 -1.180 -4.199; H -1.069 -0.829 -4.035; H 0.304 -0.988 -3.357; O 2.778 1.223 -2.905; H 3.171 0.719 -3.654; H 2.165 0.589 -2.474; O 0.590 4.444 -0.644; H 0.920 4.676 -1.545; H 0.310 3.505 -0.702; O -2.577 -0.058 -3.416; H -2.271 0.878 -3.446; H -2.403 -0.318 -2.487; O -1.825 5.696 -0.657; H -0.922 5.282 -0.602; H -1.674 6.647 -0.553; O -1.398 2.433 -3.246; H -1.076 2.275 -2.330; H -1.860 3.308 -3.218; O 1.456 5.172 -3.179; H 0.823 5.808 -3.546; H 1.321 4.345 -3.708; O 1.073 0.433 -6.054; H 0.595 -0.160 -5.421; H 1.024 1.315 -5.623; O -4.077 0.332 0.309; H -3.278 -0.059 -0.108; H -4.649 -0.427 0.498"}], "run_times": ["a search by a learned potential (OrbMol-v2, with a cheap continuum), with single points by B3LYP-D4 in C-PCM water in PySCF, 3 runs (3 to 11 atoms): 18 to 82 s each on 8 vCPUs (AMD EPYC).", "relaxation of the likeliest forms by B3LYP-D4 in C-PCM water, in PySCF (11 atoms): 372 s on 8 vCPUs (Intel Xeon).", "a search by a learned potential (OrbMol-v2, with a cheap continuum), with single points and forces by B3LYP-D4 in C-PCM water in PySCF, 2 runs (10 to 11 atoms): 119 to 126 s each on 8 vCPUs (AMD EPYC).", "relaxation of the likeliest forms by B3LYP-D4 in C-PCM water, in PySCF, 3 runs (3 to 10 atoms): 17 to 112 s each on 4 vCPUs (AMD EPYC, Intel Xeon).", "vibrations by B3LYP-D4 in C-PCM water, in PySCF, 5 runs (2 to 11 atoms): 5 to 189 s each on 4 vCPUs (AMD EPYC).", "def2-TZVPD single points in PySCF, in four functionals in SMD water, and in ωB97M-V also in C-PCM and a vacuum, 7 runs (2 to 11 atoms): 5 to 282 s each on 4 vCPUs (AMD EPYC).", "a search of outer waters by a learned potential (OrbMol-v2, with a cheap continuum), 3 runs (40 to 47 atoms): 434 to 766 s each on 32 vCPUs (AMD EPYC, Intel Xeon).", "relaxation with outer waters by B3LYP-D4 in C-PCM water, in PySCF, 3 runs (40 to 47 atoms): 693 to 1,150 s each on 16 vCPUs (AMD EPYC, Intel Xeon).", "vibrations with outer waters by B3LYP-D4 in C-PCM water, in PySCF, 3 runs (40 to 47 atoms): 1,147 to 1,247 s each on 32 vCPUs (AMD EPYC, Intel Xeon).", "def2-TZVPD single points in PySCF, in three functionals in SMD water, 2 runs (46 to 47 atoms): 716 to 820 s each on 16 vCPUs (AMD EPYC).", "a search for forms with more bound waters by a learned potential (OrbMol-v2, with a cheap continuum), with single points by B3LYP-D4 in C-PCM water in PySCF (10 atoms): 41 s on 8 vCPUs (AMD EPYC).", "def2-TZVPD single points in PySCF, in three functionals in SMD water (40 atoms): 1,213 s on 8 vCPUs (AMD EPYC).", "relaxation by B3LYP-D4 in C-PCM water, in PySCF (2 atoms): 17 s on 4 vCPUs (AMD EPYC)."]}